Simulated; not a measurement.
{"formula": "Ba2As6O11", "space_group": "P1", "property": "Raman spectrum", "method": {"name": "harmonic modes at Γ, from force constants, Born charges and Raman tensors by perturbation theory in r²SCAN, with Placzek's formula for a powder's areas at 532 nm and 300 K, off resonance", "program": "The DFT code, with our own scripts for the modes, their symmetries and their areas", "known_error": "In our tests on 40 insulators, half of 110 measured Raman lines were met within 1.4%, and nine in ten within 7%; the line of largest area was the one that is measured strongest in 8 of 10 crystals (whose spectra we took from memory), and no efficiency was set against a measured one."}, "notes": ["Strongest means of largest area. Widths aren't calculated, and a narrow line may stand taller.", "Only a few kinds of bond are examined in naming a mode's motion, so it may also stretch others.", "Stability away from Γ wasn't calculated.", "The remaining notes are on the crystal's structure and ground state.", "The gap in r²SCAN is typically 20 to 30% too narrow, by our tests."], "caution": "Some of these results are doubtful; see the notes after them.", "structure": {"cell": {"a": 5.278, "b": 7.129, "c": 9.105, "alpha": 71.04, "beta": 86.42, "gamma": 82.83}, "sites": [["Ba", "1a", 0, 0, 0], ["Ba", "1a", 0.4692, 0.6168, 0.8624], ["As", "1a", 0.0404, 0.897, 0.5439], ["As", "1a", 0.4887, 0.7026, 0.3467], ["As", "1a", 0.499, 0.1804, 0.2658], ["As", "1a", 0.507, 0.166, 0.7059], ["As", "1a", 0.969, 0.4379, 0.1805], ["As", "1a", 0.9818, 0.4286, 0.6164], ["O", "1a", 0.1142, 0.9579, 0.7], ["O", "1a", 0.2365, 0.71, 0.2395], ["O", "1a", 0.2379, 0.2655, 0.1332], ["O", "1a", 0.2361, 0.3325, 0.7545], ["O", "1a", 0.3532, 0.7672, 0.5164], ["O", "1a", 0.5249, 0.9853, 0.881], ["O", "1a", 0.597, 0.9484, 0.2354], ["O", "1a", 0.7231, 0.3052, 0.1222], ["O", "1a", 0.7378, 0.3207, 0.753], ["O", "1a", 0.9052, 0.6612, 0.6535], ["O", "1a", 0.964, 0.62, 0.0066]], "relaxed_in": "r²SCAN", "starting_structure": "a calculated one from the Alexandria database"}, "values": {"lines_allowed_by_symmetry": 54, "strongest_line_cm-1": 745, "strongest_line_percent_of_area": 8, "strongest_line_efficiency_1e-9_per_cm_per_sr": 87, "total_efficiency_1e-9_per_cm_per_sr": 1100, "lines": [{"frequency_cm-1": 40, "symmetry": "A", "area_percent_of_strongest": null, "kinetic_energy_and_motion": "O 39%, Ba 32%, As 29%"}, {"frequency_cm-1": 58, "symmetry": "A", "area_percent_of_strongest": 25, "kinetic_energy_and_motion": "As 56%, Ba 22%, O 22%"}, {"frequency_cm-1": 64, "symmetry": "A", "area_percent_of_strongest": 38, "kinetic_energy_and_motion": "As 61%, O 29%"}, {"frequency_cm-1": 69, "symmetry": "A", "area_percent_of_strongest": 18, "kinetic_energy_and_motion": "Ba 50%, As 27%, O 23%"}, {"frequency_cm-1": 75, "symmetry": "A", "area_percent_of_strongest": 6, "kinetic_energy_and_motion": "Ba 42%, As 32%, O 25%"}, {"frequency_cm-1": 81, "symmetry": "A", "area_percent_of_strongest": 27, "kinetic_energy_and_motion": "As 47%, Ba 27%, O 26%"}, {"frequency_cm-1": 85, "symmetry": "A", "area_percent_of_strongest": 20, "kinetic_energy_and_motion": "Ba 36%, As 32%, O 32%"}, {"frequency_cm-1": 93, "symmetry": "A", "area_percent_of_strongest": 19, "kinetic_energy_and_motion": "Ba 44%, As 31%, O 25%"}, {"frequency_cm-1": 97, "symmetry": "A", "area_percent_of_strongest": 17, "kinetic_energy_and_motion": "As 58%, O 24%, Ba 18%"}, {"frequency_cm-1": 104, "symmetry": "A", "area_percent_of_strongest": 20, "kinetic_energy_and_motion": "Ba 46%, As 31%, O 23%"}, {"frequency_cm-1": 107, "symmetry": "A", "area_percent_of_strongest": 36, "kinetic_energy_and_motion": "As 43%, O 35%, Ba 22%"}, {"frequency_cm-1": 107, "symmetry": "A", "area_percent_of_strongest": 33, "kinetic_energy_and_motion": "As 50%, O 32%, Ba 19%"}, {"frequency_cm-1": 115, "symmetry": "A", "area_percent_of_strongest": 22, "kinetic_energy_and_motion": "O 40%, Ba 30%, As 29%"}, {"frequency_cm-1": 121, "symmetry": "A", "area_percent_of_strongest": 5, "kinetic_energy_and_motion": "As 39%, O 31%, Ba 30%"}, {"frequency_cm-1": 129, "symmetry": "A", "area_percent_of_strongest": 8, "kinetic_energy_and_motion": "As 43%, O 38%, Ba 19%"}, {"frequency_cm-1": 139, "symmetry": "A", "area_percent_of_strongest": 12, "kinetic_energy_and_motion": "As 37%, O 31%, Ba 31%"}, {"frequency_cm-1": 144, "symmetry": "A", "area_percent_of_strongest": 12, "kinetic_energy_and_motion": "As 55%, O 38%"}, {"frequency_cm-1": 158, "symmetry": "A", "area_percent_of_strongest": 22, "kinetic_energy_and_motion": "As 50%, O 44%"}, {"frequency_cm-1": 163, "symmetry": "A", "area_percent_of_strongest": 13, "kinetic_energy_and_motion": "As 67%, O 31%"}, {"frequency_cm-1": 170, "symmetry": "A", "area_percent_of_strongest": 12, "kinetic_energy_and_motion": "As 48%, O 47%"}, {"frequency_cm-1": 175, "symmetry": "A", "area_percent_of_strongest": 32, "kinetic_energy_and_motion": "As 50%, O 46%"}, {"frequency_cm-1": 190, "symmetry": "A", "area_percent_of_strongest": 41, "kinetic_energy_and_motion": "As 56%, O 42%"}, {"frequency_cm-1": 198, "symmetry": "A", "area_percent_of_strongest": 13, "kinetic_energy_and_motion": "O 53%, As 45%"}, {"frequency_cm-1": 209, "symmetry": "A", "area_percent_of_strongest": 21, "kinetic_energy_and_motion": "O 71%, As 27%"}, {"frequency_cm-1": 228, "symmetry": "A", "area_percent_of_strongest": 35, "kinetic_energy_and_motion": "O 53%, As 47%"}, {"frequency_cm-1": 241, "symmetry": "A", "area_percent_of_strongest": 20, "kinetic_energy_and_motion": "O 77%, As 22%"}, {"frequency_cm-1": 266, "symmetry": "A", "area_percent_of_strongest": 1, "kinetic_energy_and_motion": "O 70%, As 30%"}, {"frequency_cm-1": 284, "symmetry": "A", "area_percent_of_strongest": 33, "kinetic_energy_and_motion": "O 60%, As 40%"}, {"frequency_cm-1": 293, "symmetry": "A", "area_percent_of_strongest": 35, "kinetic_energy_and_motion": "O 68%, As 32%"}, {"frequency_cm-1": 302, "symmetry": "A", "area_percent_of_strongest": 23, "kinetic_energy_and_motion": "O 62%, As 38%"}, {"frequency_cm-1": 304, "symmetry": "A", "area_percent_of_strongest": 23, "kinetic_energy_and_motion": "O 77%, As 23%"}, {"frequency_cm-1": 316, "symmetry": "A", "area_percent_of_strongest": 23, "kinetic_energy_and_motion": "O 86%"}, {"frequency_cm-1": 340, "symmetry": "A", "area_percent_of_strongest": 9, "kinetic_energy_and_motion": "O 82%, As 18%"}, {"frequency_cm-1": 347, "symmetry": "A", "area_percent_of_strongest": 5, "kinetic_energy_and_motion": "O 80%, As 19%"}, {"frequency_cm-1": 352, "symmetry": "A", "area_percent_of_strongest": 5, "kinetic_energy_and_motion": "O 68%, As 32%"}, {"frequency_cm-1": 363, "symmetry": "A", "area_percent_of_strongest": 3, "kinetic_energy_and_motion": "O 91%"}, {"frequency_cm-1": 430, "symmetry": "A", "area_percent_of_strongest": 6, "kinetic_energy_and_motion": "O 82%, As 18%; stretches As–O"}, {"frequency_cm-1": 435, "symmetry": "A", "area_percent_of_strongest": 16, "kinetic_energy_and_motion": "O 81%, As 19%; stretches As–O"}, {"frequency_cm-1": 480, "symmetry": "A", "area_percent_of_strongest": 30, "kinetic_energy_and_motion": "O 78%, As 22%"}, {"frequency_cm-1": 488, "symmetry": "A", "area_percent_of_strongest": 9, "kinetic_energy_and_motion": "O 82%, As 18%; stretches As–O"}, {"frequency_cm-1": 507, "symmetry": "A", "area_percent_of_strongest": 16, "kinetic_energy_and_motion": "O 82%, As 18%; stretches As–O"}, {"frequency_cm-1": 555, "symmetry": "A", "area_percent_of_strongest": 6, "kinetic_energy_and_motion": "O 85%; stretches As–O"}, {"frequency_cm-1": 564, "symmetry": "A", "area_percent_of_strongest": 29, "kinetic_energy_and_motion": "O 78%, As 22%; stretches As–O"}, {"frequency_cm-1": 569, "symmetry": "A", "area_percent_of_strongest": 64, "kinetic_energy_and_motion": "O 82%, As 18%; stretches As–O"}, {"frequency_cm-1": 576, "symmetry": "A", "area_percent_of_strongest": 96, "kinetic_energy_and_motion": "O 83%, As 17%; stretches As–O"}, {"frequency_cm-1": 603, "symmetry": "A", "area_percent_of_strongest": 1, "kinetic_energy_and_motion": "O 89%; stretches As–O"}, {"frequency_cm-1": 635, "symmetry": "A", "area_percent_of_strongest": 13, "kinetic_energy_and_motion": "O 86%; stretches As–O"}, {"frequency_cm-1": 652, "symmetry": "A", "area_percent_of_strongest": 4, "kinetic_energy_and_motion": "O 87%; stretches As–O"}, {"frequency_cm-1": 745, "symmetry": "A", "area_percent_of_strongest": 100, "kinetic_energy_and_motion": "O 90%; stretches As–O"}, {"frequency_cm-1": 751, "symmetry": "A", "area_percent_of_strongest": 32, "kinetic_energy_and_motion": "O 90%; stretches As–O"}, {"frequency_cm-1": 815, "symmetry": "A", "area_percent_of_strongest": 21, "kinetic_energy_and_motion": "O 87%; stretches As–O"}, {"frequency_cm-1": 823, "symmetry": "A", "area_percent_of_strongest": 19, "kinetic_energy_and_motion": "O 86%; stretches As–O"}, {"frequency_cm-1": 831, "symmetry": "A", "area_percent_of_strongest": 66, "kinetic_energy_and_motion": "O 85%; stretches As–O"}, {"frequency_cm-1": 833, "symmetry": "A", "area_percent_of_strongest": 93, "kinetic_energy_and_motion": "O 85%, As 15%; stretches As–O"}], "optical_modes_by_where_symmetry_allows_them": {"Raman and infrared": "54A"}, "mean_electronic_permittivity": 3.65}, "ground_state": {"method": "r²SCAN", "program": "dft", "energy_above_hull_meV_per_atom": 0, "magnetic_order": "none"}, "notes_on_the_results": {"notes": ["Its lines under 50 cm⁻¹ aren't counted among the strongest, in the shares or in the efficiencies. They lie close to the laser's own line, and their areas go nearly as the inverse square of an unsure frequency. As calculated, and in percent of the strongest line above 50 cm⁻¹, the area is 108 at 40 cm⁻¹.", "The line at 576 cm⁻¹ is 96% as strong as the strongest, so a small error could make them change places.", "In the vibration at 745 cm⁻¹, with the largest move of an atom taken as 0.1 Å, the first-order changes of length include −0.08 to +0.11 Å for As–O (1.68 to 1.90 Å long, and changing most at 1.80) and −0.03 to +0.01 Å for Ba–O (2.71 to 3.20 Å long, and changing most at 2.94).", "For the three strongest lines above 50 cm⁻¹, the sites with at least 15% of the kinetic energy are: O9 (31%), O10 (23%) and O4 (22%) in the A line at 745 cm⁻¹; O3 (30%) and O8 (24%) in the A line at 576 cm⁻¹; O2 (53%) in the A line at 833 cm⁻¹. An element's sites are numbered in the structure's order.", "Polar modes are given at their transverse frequencies, with only the Raman area that is scattered within about 15 cm⁻¹ of those. Their longitudinal and oblique waves scatter at other frequencies, up to 852 cm⁻¹, and are left out of the lines, the total and the shares."]}, "run_times": {"this_property": ["r²SCAN DFPT Γ-point phonons, permittivity and Born charges with their ground state (19 atoms, 36 k-points, further k-points of its own for the field's response): 1.8 min on 16 vCPUs (Intel Xeon).", "r²SCAN DFPT Raman tensors and χ⁽²⁾ with their ground state (19 atoms, 18 k-points, 36-point k-mesh for the density and further k-points of its own for the field's response): 3.2 min on 16 vCPUs (Intel Xeon).", "Together these used 81 vCPU-minutes."]}}